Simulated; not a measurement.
{"formula": "Sc4NIBr4", "space_group": "C2/m", "property": "Bader charges", "method": {"name": "r²SCAN+rVV10, with Bader's analysis of the density", "program": "our DFT code", "known_error": "In our tests on over 100 crystals, our DFT code's and VASP's mean charges of an element differed by 0.01 e in the median, and by about 0.3 e at most, in perchlorates, where our DFT code's match a calculation with all the electrons."}, "notes": ["Sites are numbered by element in the order of the structure's list, and are given only where an element's atoms differ by 0.05 e or more.", "A Bader charge is not an oxidation state: in a salt it's usually smaller, and in an alloy it also counts how the atoms share the space.", "Our own script averages the atoms' charges, and gives any maximum of the density on a bond between two like atoms of a non-metal or metalloid to those atoms.", "Electrons between the atoms, as in an electride, count as an atom's unless the density has a maximum there.", "The values leave out spin–orbit coupling."], "caution": "The crystal's structure or ground state is in some doubt; see the notes after the results.", "structure": {"cell": {"a": 16.649, "b": 3.606, "c": 7.849, "beta": 103.6}, "sites": [["Sc", "4i", 0.132, 0, 0.0657], ["Sc", "4i", 0.5006, 0, 0.1838], ["N", "2a", 0, 0, 0], ["I", "2c", 0, 0, 0.5], ["Br", "4i", 0.3326, 0, 0.1647], ["Br", "4i", 0.3334, 0, 0.6734]], "relaxed_in": "r²SCAN+rVV10", "starting_structure": "a calculated one from the Open Quantum Materials Database"}, "values": {"mean_charges_e": {"Sc": 1.51, "N": -2.21, "I": -0.75, "Br": -0.77}, "charges_of_unlike_sites_e": {"Sc1": 1.57, "Sc2": 1.46}, "mean_basin_volumes_Å3": {"Sc": 11.6, "N": 16.5, "I": 38.3, "Br": 31.9}}, "ground_state": {"method": "r²SCAN+rVV10", "program": "our DFT code", "energy_above_hull_meV_per_atom": 23, "magnetic_order": "none"}, "notes_on_the_results": {"notes": ["The remaining notes are on the crystal's structure and ground state.", "The crystal's strongest bonds, judged by their lengths, formed layers before its relaxation, and now form a three-dimensional network.", "The ground state's bands, in r²SCAN+rVV10, touch or overlap only slightly, and that functional can close a real gap."]}, "run_times": {"this_property": ["Our DFT code, r²SCAN+rVV10 single point with Bader charges (10 atoms, 450 k-points): 20 s on 16 vCPUs (Intel Xeon)."]}}